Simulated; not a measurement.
{"formula": "Pd4Cu5Au", "space_group": "P4/mmm", "property": "plasma frequency and Fermi velocity", "method": {"name": "r²SCAN", "program": "The DFT code and BoltzTraP2 26.3.1", "known_error": "In our tests on 28 metals, its plasma frequencies missed the measured ones by 13% in the median and were mostly too high, most of all in the magnets Fe and FeSn, at 1.7 and 2.6 times the measured."}, "notes": ["BoltzTraP2 interpolated the bands from 952 irreducible k-points. The sums over the Fermi surface are at 300 K, without spin–orbit coupling. The plasma frequency is Drude's, unscreened. All electrons are taken to have one mean free path λ, which isn't calculated. Correlations that make electrons heavier are left out."], "structure": {"cell": {"a": 3.016, "c": 14.793}, "sites": [["Pd", "2g", 0, 0, 0.0988], ["Pd", "2g", 0, 0, 0.2965], ["Cu", "1c", 0.5, 0.5, 0], ["Cu", "2h", 0.5, 0.5, 0.197], ["Cu", "2h", 0.5, 0.5, 0.3941], ["Au", "1b", 0, 0, 0.5]], "relaxed_in": "r²SCAN", "starting_structure": "a calculated one from the Alexandria database"}, "values": {"plasma_frequency_eV": 5.8, "rms_fermi_velocity_1e5_m_per_s": 8.28, "resistivity_times_mean_free_path_1e-16_ohm_m2": 12.7, "lowest_plasma_frequency_eV": 5.73, "highest_plasma_frequency_eV": 5.84, "resistivity_times_mean_free_path_along_best_axis_1e-16_ohm_m2": 12.2, "resistivity_times_mean_free_path_along_worst_axis_1e-16_ohm_m2": 13.8}, "ground_state": {"method": "r²SCAN", "program": "dft", "energy_above_hull_meV_per_atom": 14, "magnetic_order": "none"}, "notes_on_the_results": {"notes": ["The plasma frequency is 5.84 eV in the ab plane and 5.73 along c, with a root mean square of 5.80. On their own k-mesh, these sums have 0.25 states per eV and atom at the Fermi level.", "The resistivity times λ is 12.2 × 10⁻¹⁶ Ω m² in the ab plane and 13.8 along c, with a harmonic mean of 12.7."]}, "run_times": {"this_property": ["r²SCAN single point with band energies (10 atoms, 324 k-points, bands at 70 k-points): 20 s on 4 vCPUs (AMD EPYC).", "r²SCAN single point with band energies, 7 runs (10 atoms, 324 k-points): from 13 s (bands at 156 k-points) to 19 s (bands at 320 k-points) on 16 vCPUs (AMD EPYC), summing to 1.8 min.", "BoltzTraP2, band interpolation and Boltzmann transport, 4 runs (10 atoms, 11 bands): from 14 s (156 irreducible k-points) to 23 s (952 irreducible k-points) on 4 vCPUs (AMD EPYC), summing to 72 s.", "Together these used 35 vCPU-minutes."]}}